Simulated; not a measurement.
{"what": "The least recoil energy that knocks O off a surface, as in sputtering and in the ion step of plasma atomic layer etching", "surface": "fluorinated monoclinic ZrO₂(-111), with 18.0 F per nm²", "kick": "It's given to the O atom, along the outward normal.", "series": "Other records change the material, its ending, the modifier, its coverage, the kicked atoms or the angle.", "method": "Born–Oppenheimer molecular dynamics in plane-wave PAW DFT, with r²SCAN in VASP, a cutoff of 400 eV and no dipole correction. It has Γ alone, Gaussian smearing of 0.08 eV, whose free energy it follows, and the PAW files F, O and Zr_sv.", "search": "The kicked atoms are given one common velocity, and the rest start still, at 0 K. Velocity Verlet moves them on VASP's forces, with no thermostat and a time step that keeps each move under about 0.1 Å. As bonds stretch, the electrons are solved again from spin-polarised starts, and a lower state is taken. A trial near the threshold then goes back to about where that state became the lower. The energy that it still gains is added to the outward motion of the kicked atoms and their ligands. A trial ends once the leading atom has turned back, or has come clear, with whatever it carries, by 2.5 Å more than the covalent radii's sum and at least 4 Å, or by 0.8 Å less once it's over the whole slab and pulled by under 0.2 eV/Å. One that does neither in 1.6 ps or 700 steps, or that nears the slab's next image, counts as not leaving. One that is clear counts as leaving if it has energy to spare. That is its kinetic energy along the normal, less the binding that remains and the numerical drift of the total energy, of which a hot molecule, or one with atoms that weren't kicked, is charged only its rise's share. The binding comes from the slab and the fragment calculated apart, each neutral and as it stands. Kicks are tried until one that takes it off and one that doesn't lie within 6%. That assumes that a stronger kick never does less, which can fail where the atom runs into others or can take them with it. Where that seemed likely, a weaker kick was tried too.", "limits": "This is one site and one direction, and counts only the first flight. What leaves is taken to be neutral, and the electrons stay in their lowest state that was found. Their total spin is free to change, which a real flight may be too quick for, and would then cost more. There are no vibrations, which would spread the threshold, and no spin–orbit coupling, which would lower it for a heavy open-shell atom. It isn't the ion energy at which sputtering begins, since an ion passes on only part of its energy, and that has to be turned outwards.", "check_against_measurements": "Three thresholds in r²SCAN were checked against electron-beam damage. A threshold's largest part is the energy to free an atom, which was checked by 24 elements' cohesive energies, without zero-point or spin–orbit terms. In r²SCAN those are a mean of 0.36 eV (6%) off, and the differences between elements 0.51 eV (25%), of which 94% have the right sign. The three thresholds meet the marks that were set beforehand, and those differences miss theirs, of 20%. Neither check has a surface of this sort, so it's unchecked.", "slab": "Zr₃₆F₄₈O₄₈, over 133 Å². The slab was cut from the bulk crystal, with 3 trilayers, of which the lowest is held. Some of the top layer's O were each exchanged for two F, at places that were sought with the learned potential PET-MAD and ranked in r²SCAN+rVV10. That layer is an oxyfluoride, with about a quarter of the F below the surface. Its back has the same ending, which is held too. A search found a rearranged form of the unmodified surface that r²SCAN+rVV10 puts 1.83 eV a cell lower, which wasn't used. Its lattice is r²SCAN+rVV10's, from our DFT code. Its free atoms were relaxed in r²SCAN in VASP, to a largest force of 0.03 eV/Å.", "threshold_in_r²SCAN": {"eV": 18.6, "between_eV": [18.2, 18.99], "found": "as the middle of those two kicks, to within 2.1%", "the_O_leaves_just_above_it_as": "O", "ratio_to_the_frozen_removal_energy": 2.01}, "the_kicked_atoms": {"about": "In r²SCAN, before the kick. Bonds are judged by distance, up to 1.25 times the covalent radii's sum, but none is counted between a compound's cations, and only one for an H on a non-metal. Bader's charges scatter by about 0.1 e between like atoms.", "kicked_mass_Da": 16.0, "depth_of_the_O_under_the_highest_atom_Å": 3.01, "bonds_to_the_rest_Å": {"O–Zr": [2.09, 2.2, 2.23, 2.24]}, "in_the_way": "Going straight, a kicked O would pass 1.01 Å from F 127. They're 2.61 Å apart at rest, and their covalent radii sum to 1.23. So it probably has to squeeze past, and the threshold may not be a measure of its bonds alone.", "Bader_charges_e": {"the_kicked_O": -1.33, "mean_of_the_atoms_that_hold_it": {"Zr": 2.71}}, "the_slab's_gap_on_these_k_points_eV": 4.7}, "frozen_removal_energy": {"about": "The energy to take the kicked atoms far away with every atom frozen, theirs and the slab's, as single points on the r²SCAN structure. The slab and the free atoms are each neutral, and each the lowest that a few starting spins led to. The other methods start from r²SCAN's electronic states, and only rVV10 has long-range dispersion. Nothing relaxes, so it's more than a desorption energy.", "eV": {"r²SCAN": 9.23, "r²SCAN+rVV10": 9.37, "PBEsol": 9.48, "RPBE": 8.33, "HSE06": 8.9}, "the_methods": "agree that it costs energy", "spread_eV": 1.15, "spread_%_of_r²SCAN's": 12.5, "moments_in_r²SCAN_μB": {"free O": 2, "the slab that is left": 0.0}}, "trials_in_r²SCAN": [{"kick_eV": 13.23, "outcome": "the O turned back", "after_fs": 42, "steps_calculated": 34, "highest_rise_Å": 2.08, "gained_by_changes_of_spin_state_eV": 0.04, "drift_of_the_total_energy_%_of_the_kick": 0.7}, {"kick_eV": 16.54, "outcome": "the O turned back", "after_fs": 72, "steps_calculated": 71, "highest_rise_Å": 3.01, "gained_by_changes_of_spin_state_eV": 0.09, "drift_of_the_total_energy_%_of_the_kick": 0.8}, {"kick_eV": 17.45, "outcome": "the O turned back", "after_fs": 74, "steps_calculated": 54, "highest_rise_Å": 3.3, "gained_by_changes_of_spin_state_eV": 0.06, "drift_of_the_total_energy_%_of_the_kick": 0.9}, {"kick_eV": 18.2, "outcome": "the O turned back", "after_fs": 452, "steps_calculated": 215, "highest_rise_Å": 4.09, "gained_by_changes_of_spin_state_eV": 0.07, "drift_of_the_total_energy_%_of_the_kick": 5.0}, {"kick_eV": 18.99, "outcome": "O leaves", "after_fs": 71, "steps_calculated": 62, "highest_rise_Å": 4.96, "kinetic_energy_along_the_normal_eV": 1.7, "binding_that_remains_eV": 0.12, "spare_eV": 1.47, "gained_by_changes_of_spin_state_eV": 0.1, "drift_of_the_total_energy_%_of_the_kick": 0.6}, {"kick_eV": 20.67, "outcome": "O leaves", "after_fs": 53, "steps_calculated": 71, "highest_rise_Å": 5.39, "kinetic_energy_along_the_normal_eV": 6.07, "binding_that_remains_eV": 0.11, "spare_eV": 5.86, "gained_by_changes_of_spin_state_eV": 0.07, "drift_of_the_total_energy_%_of_the_kick": 0.5}], "the_slowest_flight_that_left": {"about": "In r²SCAN, after the kick of 18.99 eV. The rise, the kinetic energy and the pull are along the normal, for the centre of mass of the kicked atoms with any ligands that hung on them, less any that have broken away. Their moment is that within the PAW spheres, which hold only part of it.", "columns": ["fs", "rise_Å", "kinetic_energy_eV", "the_cell's_potential_energy_eV", "pull_back_eV_per_Å", "moment_μB"], "rows": [[3.61, 0.54, 17.48, 1.53, 5.22, 0.0], [7.5, 1.07, 13.34, 5.43, 10.32, 0.0], [11.34, 1.51, 8.67, 8.9, 9.51, 0.26], [17.13, 2.03, 5.34, 9.57, 3.58, 0.2], [23.92, 2.53, 3.69, 9.99, 2.81, 1.04], [31.66, 3.0, 2.73, 11.89, 1.42, 1.3], [41.85, 3.55, 2.19, 13.73, 0.69, 1.43], [51.31, 4.02, 1.94, 14.71, 0.43, 1.49], [62.92, 4.57, 1.77, 15.17, 0.24, 1.56]], "hardest_pull_eV_per_Å": 11.32, "at_a_rise_of_Å": 1.25, "as_O_comes_clear": {"angle_from_the_normal_deg": 30, "kinetic_energy_of_its_sideways_motion_eV": 0.57, "kinetic_energy_of_the_slab_eV": 1.76, "largest_move_of_an_atom_of_the_slab_Å": 2.26}}, "least_energy_of_a_particle_that_could_give_the_kick": {"about": "By the kinematics of one elastic head-on collision, from the r²SCAN threshold. They hold only for one direct hit from behind the atom, as by an electron that has crossed a thin foil, and aren't thresholds for a plasma's ions.", "an_ion_eV": {"He": 29.0, "Ne": 18.8, "Ar": 22.8, "Kr": 34.5, "Xe": 48.0}, "an_electron_keV": 121.0}, "tests_of_the_method": {"The frozen removal energy in r²SCAN on a shifted 2×2 mesh": {"eV": 9.24, "difference_eV": 0.01, "difference_%": 0.1}}, "structure": {"about": "In Å, with atoms counted from 0.", "cell": [[11.97, 0.0, 0.0], [-4.981, 11.115, 0.0], [0.0, 0.0, 24.9]], "symbols": ["F", "F", "F", "F", "F", "F", "F", "F", "F", "F", "F", "F", "F", "F", "F", "F", "F", "F", "Zr", "Zr", "Zr", "O", "O", "O", "Zr", "Zr", "Zr", "Zr", "Zr", "Zr", "F", "F", "F", "Zr", "Zr", "Zr", "F", "F", "F", "O", "O", "O", "O", "O", "O", "O", "O", "O", "O", "O", "O", "O", "O", "O", "O", "O", "O", "Zr", "Zr", "Zr", "O", "O", "O", "Zr", "Zr", "Zr", "Zr", "Zr", "Zr", "O", "O", "O", "Zr", "Zr", "Zr", "O", "O", "O", "O", "O", "O", "O", "O", "O", "O", "O", "O", "O", "O", "O", "O", "O", "O", "F", "F", "F", "Zr", "Zr", "Zr", "F", "F", "F", "Zr", "Zr", "Zr", "Zr", "Zr", "Zr", "O", "O", "O", "Zr", "Zr", "Zr", "F", "F", "F", "F", "F", "F", "F", "F", "F", "F", "F", "F", "F", "F", "F", "F", "F", "F"], "positions": [[-1.879, 9.416, 2.0], [3.769, 5.708, 2.004], [9.416, 1.998, 2.005], [0.907, 5.067, 2.582], [7.224, 8.771, 2.582], [6.556, 1.361, 2.582], [2.499, 2.95, 2.812], [8.82, 6.657, 2.812], [3.168, 10.36, 2.813], [-0.054, 2.424, 2.918], [0.618, 9.832, 2.919], [6.268, 6.127, 2.92], [7.983, 3.722, 3.116], [1.662, 0.015, 3.116], [2.332, 7.427, 3.116], [5.018, 4.027, 3.456], [-0.633, 7.733, 3.457], [10.669, 0.321, 3.457], [-1.568, 9.925, 3.79], [9.733, 2.516, 3.792], [4.082, 6.22, 3.792], [-1.375, 4.358, 3.854], [4.276, 0.652, 3.855], [4.945, 8.062, 3.856], [0.73, 3.923, 4.081], [7.05, 7.628, 4.082], [6.382, 0.217, 4.083], [3.832, 2.529, 4.253], [-1.818, 6.235, 4.253], [4.502, 9.94, 4.254], [2.77, 4.612, 4.528], [-2.88, 8.319, 4.529], [8.421, 0.907, 4.529], [1.165, 7.793, 4.724], [6.815, 4.087, 4.724], [0.496, 0.382, 4.725], [1.828, 2.098, 4.913], [8.149, 5.802, 4.914], [2.499, 9.507, 4.915], [0.273, 5.912, 4.964], [5.924, 2.207, 4.965], [6.593, 9.616, 4.966], [-0.662, 2.122, 5.224], [0.008, 9.532, 5.225], [5.658, 5.827, 5.225], [8.57, 3.279, 5.473], [2.92, 6.984, 5.473], [-2.73, 10.69, 5.473], [4.519, 10.374, 6.207], [-1.801, 6.669, 6.206], [3.85, 2.964, 6.206], [1.004, 3.945, 6.524], [7.324, 7.65, 6.524], [6.655, 0.24, 6.524], [0.896, 7.701, 6.846], [6.547, 3.996, 6.846], [0.227, 0.291, 6.847], [5.557, 2.023, 7.133], [6.227, 9.432, 7.133], [-0.093, 5.728, 7.133], [4.92, 7.872, 7.328], [4.251, 0.462, 7.329], [-1.4, 4.168, 7.329], [0.384, 9.773, 7.35], [6.034, 6.068, 7.351], [-0.286, 2.363, 7.35], [8.606, 3.54, 7.556], [-2.695, 10.95, 7.556], [2.955, 7.245, 7.556], [-1.582, 9.147, 7.569], [9.718, 1.737, 7.569], [4.068, 5.441, 7.569], [8.419, 0.177, 7.763], [2.768, 3.882, 7.762], [-2.882, 7.587, 7.763], [2.446, 9.319, 8.055], [1.777, 1.909, 8.055], [8.097, 5.614, 8.056], [-3.982, 9.368, 8.378], [7.319, 1.958, 8.378], [1.668, 5.663, 8.378], [5.148, 10.347, 8.698], [4.479, 2.937, 8.697], [-1.171, 6.642, 8.697], [0.408, 10.025, 9.425], [-0.262, 2.615, 9.424], [6.058, 6.32, 9.425], [8.979, 3.786, 9.684], [2.659, 0.082, 9.684], [3.328, 7.491, 9.684], [3.072, 11.108, 9.926], [-3.247, 7.403, 9.927], [2.403, 3.698, 9.926], [0.18, 0.096, 9.996], [6.499, 3.802, 9.995], [0.849, 7.506, 9.995], [2.176, 9.232, 10.165], [7.826, 5.527, 10.166], [1.506, 1.822, 10.165], [6.226, 8.677, 10.385], [5.556, 1.267, 10.384], [-0.094, 4.973, 10.384], [5.165, 10.779, 10.645], [4.495, 3.368, 10.644], [-1.155, 7.074, 10.645], [-3.704, 9.382, 10.835], [7.596, 1.972, 10.834], [1.946, 5.677, 10.833], [9.704, 1.542, 11.049], [-1.597, 8.952, 11.049], [4.053, 5.247, 11.049], [-1.418, 3.389, 11.143], [4.901, 7.094, 11.144], [-0.749, 10.799, 11.144], [3.975, 9.285, 11.451], [3.305, 1.876, 11.451], [-2.345, 5.581, 11.451], [0.336, 2.183, 11.783], [1.005, 9.593, 11.784], [6.655, 5.888, 11.784], [8.402, 3.463, 12.008], [-2.899, 10.873, 12.009], [2.751, 7.168, 12.008], [6.517, 10.335, 12.082], [5.847, 2.925, 12.082], [0.198, 6.63, 12.082], [8.123, 8.218, 12.334], [7.452, 0.808, 12.333], [1.802, 4.513, 12.332], [5.228, 7.605, 12.941], [-1.091, 3.901, 12.94], [4.559, 0.197, 12.94]], "held_atoms": [0, 1, 2, 3, 4, 5, 6, 7, 8, 9, 10, 11, 12, 13, 14, 15, 16, 17, 18, 19, 20, 21, 22, 23, 24, 25, 26, 27, 28, 29, 30, 31, 32, 33, 34, 35, 36, 37, 38, 39, 40, 41, 42, 43, 44, 45, 46, 47], "kicked_atoms": [90], "direction_of_the_kick": [0, 0, 1], "moves_of_over_0.2_Å_by_the_end_of_the_trial_at_18.99_eV": {"O 81": [-0.16, 0.02, 0.19], "O 90": [1.05, -1.28, 4.96], "F 100": [0.05, -0.02, 0.24], "Zr 102": [-0.04, -0.03, 0.23], "Zr 106": [-0.07, 0.05, 0.26], "F 114": [0.0, -0.17, -0.22], "F 118": [-0.07, -0.17, 0.07], "F 124": [-0.09, 0.36, 0.01], "F 127": [-0.58, 1.6, 1.48]}}, "run_times": ["r²SCAN relaxation in VASP (132 atoms): 714 s on 32 vCPUs (Intel Xeon).", "single point in VASP (r²SCAN), 6 runs (131 to 132 atoms): 193 to 1,731 s each on 32 vCPUs (AMD EPYC, Intel Xeon).", "single points of a free atom or molecule in VASP, in several spin states (r²SCAN) (1 atoms): 37 s on 16 vCPUs (AMD EPYC).", "a leg of a r²SCAN trajectory in VASP, 25 runs (132 atoms): 802 to 7,745 s each on 32 vCPUs (AMD EPYC, Intel Xeon).", "single points in VASP (r²SCAN, r²SCAN+rVV10, PBEsol, RPBE), 2 runs (131 to 132 atoms): 331 to 450 s each on 32 vCPUs (Intel Xeon).", "single points of a free atom or molecule in VASP, in several spin states (r²SCAN, r²SCAN+rVV10, PBEsol, RPBE) (1 atoms): 45 s on 16 vCPUs (AMD EPYC).", "r²SCAN single point in VASP, with Bader's charges by critic2 (132 atoms): 221 s on 32 vCPUs (Intel Xeon).", "single points in VASP (r²SCAN, HSE06), 2 runs (131 to 132 atoms): 1,382 to 1,755 s each on 32 vCPUs (Intel Xeon).", "single points of a free atom or molecule in VASP, in several spin states (r²SCAN, HSE06) (1 atoms): 55 s on 16 vCPUs (AMD EPYC)."]}